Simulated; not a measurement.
{"formula": "V5FeRu4", "space_group": "P4/mmm", "property": "Mössbauer parameters", "of": {"nucleus": "99Ru"}, "method": {"name": "r²SCAN", "program": "dft", "known_error": "In our tests its isomer shifts missed 11 measured ones by 0.06 mm/s on average, of a range of 1.9."}, "notes": ["The parameters are for atoms at rest. Velocities are for the γ ray of 89.4 keV. The coupling is eQVzz, for the excited level's tabulated quadrupole moment Q of +231 mb (Stone, IAEA, INDC(NDS)-0833, 2021). A site's number counts its element's sites in the structure's order.", "The hyperfine field rests on the calculated magnetic order, leaves out its orbital and dipolar parts, which can be as large, and isn't given as a value. In our tests on two oxides, with parallel spins, it was 0.9 and 2.9 times the measured one.", "The isomer shift is against Ru metal, from the density at the nucleus by a straight line that is fitted to the measured shifts of 11 sites. Four of those are complex ions, which we calculated in salts of our own choice. We haven't compared this nucleus's calculated couplings with measured ones.", "The gradients are those of the magnetic state, whose order, uneven filling of the orbitals or slight distortion can give a site a gradient or an asymmetry that the structure's symmetry forbids.", "The remaining notes are on the crystal's structure and ground state.", "r²SCAN puts the magnetic metals Cr, Fe and Co too low in energy beside many of their compounds, so one that has been made can seem unstable, most of all where that element is among its competing phases.", "r²SCAN can give a metal moments that are too large, or that the real one lacks, and can choose the wrong order."], "values": {"sites": {"Ru1": {"isomer_shift_mm_per_s": 0.08, "quadrupole_coupling_mm_per_s": 0.07, "Vzz_1e21_V_per_m2": 0.94, "asymmetry": 0, "Vzz_axis": "along c", "contact_hyperfine_field_T": null}, "Ru2": {"isomer_shift_mm_per_s": 0.11, "quadrupole_coupling_mm_per_s": 0.01, "Vzz_1e21_V_per_m2": 0.098, "asymmetry": 0, "Vzz_axis": "along c", "contact_hyperfine_field_T": null}}, "mean_isomer_shift_mm_per_s": 0.09}, "structure": {"cell": {"a": 2.98, "c": 14.867}, "sites": [["V", "1a", 0, 0, 0], ["V", "2g", 0, 0, 0.2028], ["V", "2g", 0, 0, 0.4056], ["Fe", "1d", 0.5, 0.5, 0.5], ["Ru", "2h", 0.5, 0.5, 0.1011], ["Ru", "2h", 0.5, 0.5, 0.305]], "relaxed_in": "r²SCAN", "starting_structure": "a calculated one from the Alexandria database"}, "ground_state": {"method": "r²SCAN", "program": "dft", "energy_above_hull_meV_per_atom": 55, "magnetic_order": "ferrimagnetic"}, "notes_on_the_results": {"notes": ["At Ru1 the calculation gives a contact hyperfine field of −3.1 T, counted as positive along the crystal's net spin moment.", "At Ru2 the calculation gives a contact hyperfine field of −3.2 T, counted as positive along the crystal's net spin moment.", "By Löwdin's projections, Ru1's d orbitals hold 7.36 electrons, and dxy + dx²−y² − (dxz + dyz)/2 − dz² is 0.00, with z along the axis of Vzz; Ru2's d orbitals hold 7.36 electrons, and dxy + dx²−y² − (dxz + dyz)/2 − dz² is 0.00, with z along the axis of Vzz. These counts move charge from anions to cations, so they compare only between sites with like neighbours, and to about 0.03 electron. A positive imbalance makes Vzz more positive, but uneven p orbitals, which aren't counted, often outweigh it."]}, "run_times": {"this_property": ["r²SCAN single point with electric field gradients, 2 runs (10 atoms, spin-polarised): 60 s (1,350 k-points) and 85 s (2,888 k-points) on 16 vCPUs (AMD EPYC).", "r²SCAN single point (10 atoms, 676 k-points, spin-polarised): 1.9 min on 4 vCPUs (AMD EPYC).", "Together these used 46 vCPU-minutes."]}}